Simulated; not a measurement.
{"material": "amorphous B₀.₆Nb₀.₄O₁.₉ on 4H-SiC", "family": "amorphous insulators on GaN and silicon carbide", "design": {"channel": "4H-SiC", "host": "B", "guest": "Nb", "share": 0.4, "nitrogen": 0}, "what": "one periodic stack of amorphous B₀.₆Nb₀.₄O₁.₉ and 4H-SiC(0001), with two interfaces", "formula": "Nb15B23C120H24O84Si120", "method": "Quenched from the melt with the learned potential PET-MAD, and partly relaxed in r²SCAN with the channel's inner planes held. The barriers use this stack's line-up, HSE06 edges for the channel, and dielectric-dependent PBE0 edges for the vibrating glass. The channel is two mirrored halves, whose backs are capped with hydrogen and face each other across a gap.", "check_against_measurements": {"summary": "Barriers for holes were compared with 18 photoemission values from three groups, mostly of simple oxides on GaN. A change of insulator within one group's values was 0.63 eV off, against 1.03 eV for predicting no change, but among the metal oxides alone it was hardly better than predicting no change. Barriers for electrons failed the same check (1.6 eV off, no better than no change), and oxynitrides, the interface's own dipole and the other properties are unchecked.", "properties": {"barrier for holes": {"bar": "missed, with an error in a change of 0.63 eV, where 0.5 was allowed and predicting no change gives 1.03", "least_change_taken_as_resolved": "0.65 eV"}}, "failed": {"barrier for electrons": "an error in a change of 1.63 eV, against a bar of 0.50 and 1.60 for predicting no change"}}, "known_limit": "Against 12 measured cases on GaN and SiC, ten of this method's conduction edges were within about 0.8 eV, as often high as low. MgO's was about 3 eV too low, and that of an oxide of Al and Ti 1.5 eV too high. So a change in the barrier for electrons between insulators was no better than predicting none.", "caveats": ["By our own rule, a cell is partly crystallised if its cations' strongest Bragg peak is over half a perfect crystal's. Glassy ones have 0.15 to 0.4 of it, and some lie between.", "The hybrid's gaps of these glasses can miss those of real films by about 2 eV either way. Silica's is 9.9 eV against a measured 8.9 (Afanas'ev and Stesmans, 2000), and MgO's barriers on GaN are 2.3 eV for holes and 0.1 for electrons, against a measured 1.2 and 2.8 (Supardan and colleagues, 2019)."], "quench_ps": 13.8, "partly_crystallised": false, "strongest_bragg_peak_of_the_cations": 0.195, "barriers_ev": {"electrons": 0.915, "holes": 2.2}, "r2scan_gap_at_one_k_point_ev": 1.961, "largest_force_left_ev_angstrom": 0.169, "structure_from_learned_potential": {"lattice_angstrom": [[9.228, 5.328, 0.0], [-9.228, 5.328, 0.0], [0.0, 0.0, 47.641]], "sites_fractional": [["Si", 0.9981, 0.5073, 0.5753], ["Si", 0.1635, 0.8375, 0.5758], ["Si", 0.9966, 0.0001, 0.5727], ["Si", 0.166, 0.3344, 0.5751], ["Si", 0.3286, 0.6649, 0.5754], ["Si", 0.3289, 0.167, 0.5751], ["Si", 0.5009, 0.5052, 0.574], ["Si", 0.6625, 0.8272, 0.5755], ["Si", 0.4985, 0.9989, 0.5751], ["Si", 0.6594, 0.3323, 0.5751], ["Si", 0.8323, 0.6684, 0.574], ["Si", 0.8339, 0.1728, 0.5769], ["C", 0.1656, 0.6713, 0.5623], ["C", 0.3324, 0.0018, 0.5627], ["C", 0.165, 0.1673, 0.5613], ["C", 0.3323, 0.5013, 0.5618], ["C", 0.4978, 0.832, 0.5627], ["C", 0.4946, 0.3339, 0.5622], ["C", 0.6672, 0.6677, 0.5606], ["C", 0.8278, 0.0012, 0.5633], ["C", 0.6653, 0.1676, 0.5628], ["C", 0.8278, 0.4984, 0.5621], ["C", 0.9982, 0.8339, 0.5609], ["C", 0.9993, 0.338, 0.563], ["Si", 0.1666, 0.6676, 0.5225], ["Si", 0.3329, 0.0001, 0.5226], ["Si", 0.167, 0.167, 0.522], ["Si", 0.333, 0.5003, 0.5223], ["Si", 0.4995, 0.8329, 0.5227], ["Si", 0.4988, 0.3333, 0.5223], ["Si", 0.667, 0.667, 0.5218], ["Si", 0.8317, 0.0002, 0.5228], ["Si", 0.6668, 0.1669, 0.5227], ["Si", 0.8322, 0.4993, 0.5224], ["Si", 0.9999, 0.8331, 0.5218], ["Si", 0.9998, 0.3343, 0.5229], ["C", 0.1667, 0.5, 0.5093], ["C", 0.3333, 0.8333, 0.5093], ["C", 0.1667, 1.0, 0.5093], ["C", 0.3333, 0.3333, 0.5093], ["C", 0.5, 0.6667, 0.5093], ["C", 0.5, 0.1667, 0.5093], ["C", 0.6667, 0.5, 0.5093], ["C", 0.8333, 0.8333, 0.5093], ["C", 0.6667, 1.0, 0.5093], ["C", 0.8333, 0.3333, 0.5093], ["C", 0.0, 0.6667, 0.5093], ["C", 0.0, 0.1667, 0.5093], ["Si", 0.1667, 0.5, 0.4695], ["Si", 0.3333, 0.8333, 0.4695], ["Si", 0.1667, 1.0, 0.4695], ["Si", 0.3333, 0.3333, 0.4695], ["Si", 0.5, 0.6667, 0.4695], ["Si", 0.5, 0.1667, 0.4695], ["Si", 0.6667, 0.5, 0.4695], ["Si", 0.8333, 0.8333, 0.4695], ["Si", 0.6667, 1.0, 0.4695], ["Si", 0.8333, 0.3333, 0.4695], ["Si", 0.0, 0.6667, 0.4695], ["Si", 0.0, 0.1667, 0.4695], ["C", 0.1667, 0.6667, 0.4563], ["C", 0.3333, 0.0, 0.4563], ["C", 0.1667, 0.1667, 0.4563], ["C", 0.3333, 0.5, 0.4563], ["C", 0.5, 0.8333, 0.4563], ["C", 0.5, 0.3333, 0.4563], ["C", 0.6667, 0.6667, 0.4563], ["C", 0.8333, 0.0, 0.4563], ["C", 0.6667, 0.1667, 0.4563], ["C", 0.8333, 0.5, 0.4563], ["C", 0.0, 0.8333, 0.4563], ["C", 0.0, 0.3333, 0.4563], ["Si", 0.1667, 0.6667, 0.4167], ["Si", 0.3333, 0.0, 0.4167], ["Si", 0.1667, 0.1667, 0.4167], ["Si", 0.3333, 0.5, 0.4167], ["Si", 0.5, 0.8333, 0.4167], ["Si", 0.5, 0.3333, 0.4167], ["Si", 0.6667, 0.6667, 0.4167], ["Si", 0.8333, 0.0, 0.4167], ["Si", 0.6667, 0.1667, 0.4167], ["Si", 0.8333, 0.5, 0.4167], ["Si", 0.0, 0.8333, 0.4167], ["Si", 0.0, 0.3333, 0.4167], ["C", 1.0, 0.5, 0.4036], ["C", 0.1667, 0.8333, 0.4036], ["C", 0.0, 0.0, 0.4036], ["C", 0.1667, 0.3333, 0.4036], ["C", 0.3333, 0.6667, 0.4036], ["C", 0.3333, 0.1667, 0.4036], ["C", 0.5, 0.5, 0.4036], ["C", 0.6667, 0.8333, 0.4036], ["C", 0.5, 1.0, 0.4036], ["C", 0.6667, 0.3333, 0.4036], ["C", 0.8333, 0.6667, 0.4036], ["C", 0.8333, 0.1667, 0.4036], ["Si", 1.0, 0.5, 0.3638], ["Si", 0.1667, 0.8333, 0.3638], ["Si", 0.0, 0.0, 0.3638], ["Si", 0.1667, 0.3333, 0.3638], ["Si", 0.3333, 0.6667, 0.3638], ["Si", 0.3333, 0.1667, 0.3638], ["Si", 0.5, 0.5, 0.3638], ["Si", 0.6667, 0.8333, 0.3638], ["Si", 0.5, 1.0, 0.3638], ["Si", 0.6667, 0.3333, 0.3638], ["Si", 0.8333, 0.6667, 0.3638], ["Si", 0.8333, 0.1667, 0.3638], ["C", 0.1667, 0.6667, 0.3506], ["C", 0.3333, 0.0, 0.3506], ["C", 0.1667, 0.1667, 0.3506], ["C", 0.3333, 0.5, 0.3506], ["C", 0.5, 0.8333, 0.3506], ["C", 0.5, 0.3333, 0.3506], ["C", 0.6667, 0.6667, 0.3506], ["C", 0.8333, 0.0, 0.3506], ["C", 0.6667, 0.1667, 0.3506], ["C", 0.8333, 0.5, 0.3506], ["C", 0.0, 0.8333, 0.3506], ["C", 0.0, 0.3333, 0.3506], ["H", 0.1667, 0.6667, 0.3281], ["H", 0.3333, 0.0, 0.3281], ["H", 0.1667, 0.1667, 0.3281], ["H", 0.3333, 0.5, 0.3281], ["H", 0.5, 0.8333, 0.3281], ["H", 0.5, 0.3333, 0.3281], ["H", 0.6667, 0.6667, 0.3281], ["H", 0.8333, 0.0, 0.3281], ["H", 0.6667, 0.1667, 0.3281], ["H", 0.8333, 0.5, 0.3281], ["H", 0.0, 0.8333, 0.3281], ["H", 0.0, 0.3333, 0.3281], ["Si", 0.9988, 0.5061, 0.9998], ["Si", 0.1621, 0.8276, 0.0017], ["Si", 0.9993, 0.997, 0.9989], ["Si", 0.1673, 0.3363, 0.0012], ["Si", 0.3308, 0.6682, 0.0012], ["Si", 0.3327, 0.1625, 0.9984], ["Si", 0.4939, 0.5012, 0.0002], ["Si", 0.6632, 0.8336, 0.0004], ["Si", 0.4987, 0.9974, 0.0002], ["Si", 0.6658, 0.3391, 0.9986], ["Si", 0.8275, 0.6688, 0.0007], ["Si", 0.839, 0.1702, 0.9968], ["C", 0.1646, 0.6652, 0.0147], ["C", 0.3307, 0.9975, 0.0129], ["C", 0.1662, 0.1653, 0.0119], ["C", 0.3311, 0.5023, 0.0143], ["C", 0.4987, 0.8333, 0.0142], ["C", 0.4965, 0.3328, 0.0121], ["C", 0.6612, 0.6663, 0.0136], ["C", 0.8341, 0.0018, 0.0118], ["C", 0.6687, 0.1694, 0.0106], ["C", 0.831, 0.502, 0.0131], ["C", 0.9981, 0.8331, 0.0138], ["C", 0.9985, 0.3369, 0.0122], ["Si", 0.1662, 0.6661, 0.0535], ["Si", 0.3328, 0.9998, 0.0527], ["Si", 0.1667, 0.166, 0.0523], ["Si", 0.3331, 0.5006, 0.0533], ["Si", 0.4999, 0.8333, 0.0532], ["Si", 0.4993, 0.3331, 0.0523], ["Si", 0.6655, 0.6665, 0.053], ["Si", 0.8337, 0.0008, 0.0522], ["Si", 0.6678, 0.1675, 0.0517], ["Si", 0.8328, 0.5001, 0.0527], ["Si", 0.9997, 0.8336, 0.0531], ["Si", 0.9991, 0.3339, 0.0524], ["C", 0.1667, 0.5, 0.0659], ["C", 0.3333, 0.8333, 0.0659], ["C", 0.1667, 1.0, 0.0659], ["C", 0.3333, 0.3333, 0.0659], ["C", 0.5, 0.6667, 0.0659], ["C", 0.5, 0.1667, 0.0659], ["C", 0.6667, 0.5, 0.0659], ["C", 0.8333, 0.8333, 0.0659], ["C", 0.6667, 1.0, 0.0659], ["C", 0.8333, 0.3333, 0.0659], ["C", 0.0, 0.6667, 0.0659], ["C", 0.0, 0.1667, 0.0659], ["Si", 0.1667, 0.5, 0.1057], ["Si", 0.3333, 0.8333, 0.1057], ["Si", 0.1667, 1.0, 0.1057], ["Si", 0.3333, 0.3333, 0.1057], ["Si", 0.5, 0.6667, 0.1057], ["Si", 0.5, 0.1667, 0.1057], ["Si", 0.6667, 0.5, 0.1057], ["Si", 0.8333, 0.8333, 0.1057], ["Si", 0.6667, 1.0, 0.1057], ["Si", 0.8333, 0.3333, 0.1057], ["Si", 0.0, 0.6667, 0.1057], ["Si", 0.0, 0.1667, 0.1057], ["C", 0.1667, 0.6667, 0.1189], ["C", 0.3333, 0.0, 0.1189], ["C", 0.1667, 0.1667, 0.1189], ["C", 0.3333, 0.5, 0.1189], ["C", 0.5, 0.8333, 0.1189], ["C", 0.5, 0.3333, 0.1189], ["C", 0.6667, 0.6667, 0.1189], ["C", 0.8333, 0.0, 0.1189], ["C", 0.6667, 0.1667, 0.1189], ["C", 0.8333, 0.5, 0.1189], ["C", 0.0, 0.8333, 0.1189], ["C", 0.0, 0.3333, 0.1189], ["Si", 0.1667, 0.6667, 0.1586], ["Si", 0.3333, 0.0, 0.1586], ["Si", 0.1667, 0.1667, 0.1586], ["Si", 0.3333, 0.5, 0.1586], ["Si", 0.5, 0.8333, 0.1586], ["Si", 0.5, 0.3333, 0.1586], ["Si", 0.6667, 0.6667, 0.1586], ["Si", 0.8333, 0.0, 0.1586], ["Si", 0.6667, 0.1667, 0.1586], ["Si", 0.8333, 0.5, 0.1586], ["Si", 0.0, 0.8333, 0.1586], ["Si", 0.0, 0.3333, 0.1586], ["C", 1.0, 0.5, 0.1717], ["C", 0.1667, 0.8333, 0.1717], ["C", 0.0, 0.0, 0.1717], ["C", 0.1667, 0.3333, 0.1717], ["C", 0.3333, 0.6667, 0.1717], ["C", 0.3333, 0.1667, 0.1717], ["C", 0.5, 0.5, 0.1717], ["C", 0.6667, 0.8333, 0.1717], ["C", 0.5, 1.0, 0.1717], ["C", 0.6667, 0.3333, 0.1717], ["C", 0.8333, 0.6667, 0.1717], ["C", 0.8333, 0.1667, 0.1717], ["Si", 1.0, 0.5, 0.2114], ["Si", 0.1667, 0.8333, 0.2114], ["Si", 0.0, 0.0, 0.2114], ["Si", 0.1667, 0.3333, 0.2114], ["Si", 0.3333, 0.6667, 0.2114], ["Si", 0.3333, 0.1667, 0.2114], ["Si", 0.5, 0.5, 0.2114], ["Si", 0.6667, 0.8333, 0.2114], ["Si", 0.5, 1.0, 0.2114], ["Si", 0.6667, 0.3333, 0.2114], ["Si", 0.8333, 0.6667, 0.2114], ["Si", 0.8333, 0.1667, 0.2114], ["C", 0.1667, 0.6667, 0.2246], ["C", 0.3333, 0.0, 0.2246], ["C", 0.1667, 0.1667, 0.2246], ["C", 0.3333, 0.5, 0.2246], ["C", 0.5, 0.8333, 0.2246], ["C", 0.5, 0.3333, 0.2246], ["C", 0.6667, 0.6667, 0.2246], ["C", 0.8333, 0.0, 0.2246], ["C", 0.6667, 0.1667, 0.2246], ["C", 0.8333, 0.5, 0.2246], ["C", 0.0, 0.8333, 0.2246], ["C", 0.0, 0.3333, 0.2246], ["H", 0.1667, 0.6667, 0.2471], ["H", 0.3333, 0.0, 0.2471], ["H", 0.1667, 0.1667, 0.2471], ["H", 0.3333, 0.5, 0.2471], ["H", 0.5, 0.8333, 0.2471], ["H", 0.5, 0.3333, 0.2471], ["H", 0.6667, 0.6667, 0.2471], ["H", 0.8333, 0.0, 0.2471], ["H", 0.6667, 0.1667, 0.2471], ["H", 0.8333, 0.5, 0.2471], ["H", 0.0, 0.8333, 0.2471], ["H", 0.0, 0.3333, 0.2471], ["O", 0.7844, 0.3979, 0.8458], ["O", 0.5985, 0.3987, 0.8181], ["B", 0.1538, 0.7188, 0.8882], ["B", 0.0304, 0.1364, 0.7908], ["O", 0.0534, 0.2671, 0.9257], ["O", 0.1017, 0.3796, 0.7086], ["O", 0.567, 0.6495, 0.8191], ["O", 0.4746, 0.5078, 0.9666], ["O", 0.8443, 0.6749, 0.6085], ["B", 0.8608, 0.1985, 0.7707], ["O", 0.9501, 0.2638, 0.7473], ["O", 0.3558, 0.7197, 0.839], ["O", 0.3147, 0.3183, 0.695], ["O", 0.5356, 0.3855, 0.6623], ["O", 0.9515, 0.0759, 0.8557], ["Nb", 0.9583, 0.5756, 0.8403], ["O", 0.9987, 0.5361, 0.9653], ["O", 0.838, 0.1877, 0.6112], ["Nb", 0.8087, 0.9608, 0.8828], ["O", 0.3752, 0.6376, 0.6868], ["B", 0.3929, 0.1052, 0.9413], ["O", 0.5204, 0.5278, 0.6082], ["B", 0.0566, 0.0661, 0.8408], ["O", 0.3154, 0.3987, 0.9268], ["O", 0.9425, 0.5211, 0.756], ["O", 0.4974, 0.0019, 0.6093], ["Nb", 0.9815, 0.6741, 0.6349], ["O", 0.5219, 0.2024, 0.9297], ["O", 0.9724, 0.9273, 0.9025], ["O", 0.0043, 0.0015, 0.6066], ["O", 0.9848, 0.7642, 0.847], ["O", 0.7291, 0.7926, 0.9224], ["O", 0.0878, 0.1076, 0.8134], ["Nb", 0.3056, 0.6562, 0.65], ["O", 0.5306, 0.5444, 0.717], ["Nb", 0.569, 0.8211, 0.8402], ["O", 0.0915, 0.6294, 0.7098], ["Nb", 0.9711, 0.4419, 0.7238], ["B", 0.637, 0.8177, 0.9384], ["O", 0.5105, 0.8449, 0.7462], ["B", 0.4458, 0.4473, 0.9404], ["O", 0.5162, 0.0905, 0.6549], ["Nb", 0.4919, 0.2384, 0.6394], ["O", 0.1723, 0.3236, 0.6082], ["O", 0.7894, 0.2927, 0.6507], ["O", 0.046, 0.5943, 0.8764], ["B", 0.8212, 0.3993, 0.6701], ["O", 0.8548, 0.534, 0.6607], ["B", 0.1021, 0.8789, 0.8601], ["O", 0.1393, 0.0167, 0.8533], ["O", 0.8645, 0.1805, 0.9628], ["O", 0.3236, 0.6792, 0.9669], ["B", 0.672, 0.3304, 0.8265], ["O", 0.8143, 0.3714, 0.6982], ["O", 0.6577, 0.836, 0.9665], ["B", 0.6161, 0.1406, 0.7894], ["B", 0.4941, 0.9778, 0.6376], ["B", 0.2447, 0.1736, 0.6888], ["O", 0.5275, 0.8229, 0.9245], ["B", 0.5856, 0.6578, 0.6229], ["O", 0.1073, 0.1826, 0.6497], ["Nb", 0.6591, 0.5794, 0.7987], ["O", 0.3179, 0.9739, 0.9287], ["O", 0.3189, 0.6533, 0.6095], ["O", 0.0268, 0.3505, 0.6436], ["O", 0.3199, 0.4099, 0.7459], ["O", 0.9906, 0.6956, 0.9288], ["B", 0.5875, 0.3385, 0.941], ["B", 0.0363, 0.6674, 0.9537], ["B", 0.1252, 0.7604, 0.7231], ["O", 0.3228, 0.1606, 0.6113], ["O", 0.1138, 0.579, 0.8211], ["Nb", 0.3796, 0.8631, 0.7632], ["O", 0.238, 0.7125, 0.9094], ["O", 0.6689, 0.3663, 0.9648], ["O", 0.0104, 0.8522, 0.6545], ["O", 0.4846, 0.977, 0.9667], ["O", 0.5744, 0.6496, 0.6514], ["Nb", 0.9623, 0.7142, 0.7702], ["O", 0.8077, 0.7504, 0.7781], ["O", 0.2901, 0.1168, 0.6672], ["O", 0.1512, 0.6806, 0.6544], ["O", 0.0101, 0.7747, 0.7312], ["O", 0.9995, 0.9829, 0.964], ["O", 0.7194, 0.7902, 0.8623], ["O", 0.9125, 0.155, 0.7925], ["O", 0.5515, 0.5006, 0.7653], ["Nb", 0.4497, 0.5147, 0.6805], ["O", 0.1504, 0.8486, 0.6102], ["Nb", 0.1249, 0.0287, 0.6371], ["O", 0.6251, 0.9269, 0.8106], ["B", 0.1454, 0.3273, 0.6375], ["O", 0.8213, 0.0769, 0.917], ["O", 0.8252, 0.6868, 0.9673], ["B", 0.8889, 0.2779, 0.6345], ["O", 0.4612, 0.8507, 0.6492], ["O", 0.4773, 0.0505, 0.7806], ["O", 0.6262, 0.3199, 0.6093], ["O", 0.1768, 0.3447, 0.9679], ["O", 0.6499, 0.9759, 0.8686], ["B", 0.4691, 0.4888, 0.7428], ["B", 0.1813, 0.3385, 0.9397], ["O", 0.0959, 0.149, 0.765], ["Nb", 0.9238, 0.8325, 0.9359], ["O", 0.7274, 0.1832, 0.7699], ["B", 0.2622, 0.6699, 0.8167], ["O", 0.6457, 0.2034, 0.8153], ["O", 0.857, 0.584, 0.8049], ["O", 0.1318, 0.1016, 0.7074], ["O", 0.6481, 0.7914, 0.6095], ["O", 0.9944, 0.5382, 0.6089], ["O", 0.2638, 0.8528, 0.7304], ["O", 0.1322, 0.8289, 0.7847], ["O", 0.3079, 0.7043, 0.7897], ["O", 0.1436, 0.7972, 0.9671], ["B", 0.913, 0.1751, 0.9356], ["O", 0.3384, 0.1505, 0.964], ["Nb", 0.3633, 0.825, 0.9389], ["Nb", 0.1448, 0.259, 0.7313], ["O", 0.5552, 0.4341, 0.928], ["O", 0.2795, 0.4498, 0.6503], ["O", 0.1867, 0.8523, 0.878]]}, "structure_after_r2scan": {"lattice_angstrom": [[9.228, 5.328, 0.0], [-9.228, 5.328, 0.0], [0.0, 0.0, 47.641]], "sites_fractional": [["Si", 0.0001, 0.506, 0.5754], ["Si", 0.1661, 0.8371, 0.5756], ["Si", 0.9992, 0.0001, 0.5733], ["Si", 0.1693, 0.3338, 0.5753], ["Si", 0.3309, 0.6639, 0.5753], ["Si", 0.3323, 0.1666, 0.575], ["Si", 0.5032, 0.5048, 0.5739], ["Si", 0.6652, 0.8269, 0.5755], ["Si", 0.5005, 0.9985, 0.5753], ["Si", 0.6627, 0.3318, 0.5747], ["Si", 0.8347, 0.6678, 0.5743], ["Si", 0.8367, 0.1727, 0.5772], ["C", 0.1675, 0.6704, 0.5624], ["C", 0.3348, 0.0013, 0.5625], ["C", 0.1672, 0.1667, 0.5615], ["C", 0.3341, 0.5005, 0.5617], ["C", 0.4999, 0.8317, 0.5629], ["C", 0.4973, 0.3338, 0.5622], ["C", 0.6699, 0.6674, 0.5606], ["C", 0.8305, 0.0012, 0.5636], ["C", 0.6676, 0.1664, 0.5628], ["C", 0.8306, 0.4984, 0.5621], ["C", 0.0001, 0.8339, 0.5611], ["C", 0.0021, 0.3375, 0.5632], ["Si", 0.1668, 0.6674, 0.5226], ["Si", 0.3333, 1.0, 0.5226], ["Si", 0.1673, 0.1668, 0.5221], ["Si", 0.3333, 0.5, 0.5223], ["Si", 0.4999, 0.8328, 0.5227], ["Si", 0.499, 0.3332, 0.5223], ["Si", 0.6675, 0.6669, 0.5218], ["Si", 0.8321, 0.0002, 0.5229], ["Si", 0.6672, 0.1665, 0.5228], ["Si", 0.8326, 0.4994, 0.5224], ["Si", 0.0, 0.8331, 0.522], ["Si", 0.0002, 0.3342, 0.523], ["C", 0.1667, 0.5, 0.5093], ["C", 0.3333, 0.8333, 0.5093], ["C", 0.1667, 1.0, 0.5093], ["C", 0.3333, 0.3333, 0.5093], ["C", 0.5, 0.6667, 0.5093], ["C", 0.5, 0.1667, 0.5093], ["C", 0.6667, 0.5, 0.5093], ["C", 0.8333, 0.8333, 0.5093], ["C", 0.6667, 1.0, 0.5093], ["C", 0.8333, 0.3333, 0.5093], ["C", 0.0, 0.6667, 0.5093], ["C", 0.0, 0.1667, 0.5093], ["Si", 0.1667, 0.5, 0.4695], ["Si", 0.3333, 0.8333, 0.4695], ["Si", 0.1667, 1.0, 0.4695], ["Si", 0.3333, 0.3333, 0.4695], ["Si", 0.5, 0.6667, 0.4695], ["Si", 0.5, 0.1667, 0.4695], ["Si", 0.6667, 0.5, 0.4695], ["Si", 0.8333, 0.8333, 0.4695], ["Si", 0.6667, 1.0, 0.4695], ["Si", 0.8333, 0.3333, 0.4695], ["Si", 0.0, 0.6667, 0.4695], ["Si", 0.0, 0.1667, 0.4695], ["C", 0.1667, 0.6667, 0.4563], ["C", 0.3333, 0.0, 0.4563], ["C", 0.1667, 0.1667, 0.4563], ["C", 0.3333, 0.5, 0.4563], ["C", 0.5, 0.8333, 0.4563], ["C", 0.5, 0.3333, 0.4563], ["C", 0.6667, 0.6667, 0.4563], ["C", 0.8333, 0.0, 0.4563], ["C", 0.6667, 0.1667, 0.4563], ["C", 0.8333, 0.5, 0.4563], ["C", 0.0, 0.8333, 0.4563], ["C", 0.0, 0.3333, 0.4563], ["Si", 0.1667, 0.6667, 0.4167], ["Si", 0.3333, 0.0, 0.4167], ["Si", 0.1667, 0.1667, 0.4167], ["Si", 0.3333, 0.5, 0.4167], ["Si", 0.5, 0.8333, 0.4167], ["Si", 0.5, 0.3333, 0.4167], ["Si", 0.6667, 0.6667, 0.4167], ["Si", 0.8333, 0.0, 0.4167], ["Si", 0.6667, 0.1667, 0.4167], ["Si", 0.8333, 0.5, 0.4167], ["Si", 0.0, 0.8333, 0.4167], ["Si", 0.0, 0.3333, 0.4167], ["C", 1.0, 0.5, 0.4036], ["C", 0.1667, 0.8333, 0.4036], ["C", 0.0, 0.0, 0.4036], ["C", 0.1667, 0.3333, 0.4036], ["C", 0.3333, 0.6667, 0.4036], ["C", 0.3333, 0.1667, 0.4036], ["C", 0.5, 0.5, 0.4036], ["C", 0.6667, 0.8333, 0.4036], ["C", 0.5, 1.0, 0.4036], ["C", 0.6667, 0.3333, 0.4036], ["C", 0.8333, 0.6667, 0.4036], ["C", 0.8333, 0.1667, 0.4036], ["Si", 1.0, 0.5, 0.3638], ["Si", 0.1667, 0.8333, 0.3638], ["Si", 0.0, 0.0, 0.3638], ["Si", 0.1667, 0.3333, 0.3638], ["Si", 0.3333, 0.6667, 0.3638], ["Si", 0.3333, 0.1667, 0.3638], ["Si", 0.5, 0.5, 0.3638], ["Si", 0.6667, 0.8333, 0.3638], ["Si", 0.5, 1.0, 0.3638], ["Si", 0.6667, 0.3333, 0.3638], ["Si", 0.8333, 0.6667, 0.3638], ["Si", 0.8333, 0.1667, 0.3638], ["C", 0.1667, 0.6667, 0.3506], ["C", 0.3333, 0.0, 0.3506], ["C", 0.1667, 0.1667, 0.3506], ["C", 0.3333, 0.5, 0.3506], ["C", 0.5, 0.8333, 0.3506], ["C", 0.5, 0.3333, 0.3506], ["C", 0.6667, 0.6667, 0.3506], ["C", 0.8333, 0.0, 0.3506], ["C", 0.6667, 0.1667, 0.3506], ["C", 0.8333, 0.5, 0.3506], ["C", 0.0, 0.8333, 0.3506], ["C", 0.0, 0.3333, 0.3506], ["H", 0.1667, 0.6667, 0.3281], ["H", 0.3333, 0.0, 0.3281], ["H", 0.1667, 0.1667, 0.3281], ["H", 0.3333, 0.5, 0.3281], ["H", 0.5, 0.8333, 0.3281], ["H", 0.5, 0.3333, 0.3281], ["H", 0.6667, 0.6667, 0.3281], ["H", 0.8333, 0.0, 0.3281], ["H", 0.6667, 0.1667, 0.3281], ["H", 0.8333, 0.5, 0.3281], ["H", 0.0, 0.8333, 0.3281], ["H", 0.0, 0.3333, 0.3281], ["Si", 0.0003, 0.5025, 0.0004], ["Si", 0.1604, 0.8253, 0.0019], ["Si", 0.0007, 0.9962, 0.9995], ["Si", 0.1681, 0.3352, 0.0012], ["Si", 0.3327, 0.6678, 0.0017], ["Si", 0.3338, 0.1608, 0.9984], ["Si", 0.4949, 0.4995, 0.0002], ["Si", 0.6655, 0.8322, 0.0008], ["Si", 0.5006, 0.9962, 0.0004], ["Si", 0.6669, 0.3371, 0.9988], ["Si", 0.8288, 0.6675, 0.0006], ["Si", 0.8394, 0.1677, 0.997], ["C", 0.1657, 0.6642, 0.0147], ["C", 0.3311, 0.9953, 0.0126], ["C", 0.168, 0.165, 0.0119], ["C", 0.3322, 0.5011, 0.0143], ["C", 0.5009, 0.8325, 0.0143], ["C", 0.4975, 0.3313, 0.0121], ["C", 0.6623, 0.6646, 0.0136], ["C", 0.835, 0.0005, 0.012], ["C", 0.6696, 0.1682, 0.0107], ["C", 0.8323, 0.5005, 0.0129], ["C", 0.9982, 0.832, 0.0141], ["C", 0.9993, 0.3341, 0.0125], ["Si", 0.1663, 0.666, 0.0535], ["Si", 0.3327, 0.9991, 0.0526], ["Si", 0.1671, 0.166, 0.0523], ["Si", 0.3333, 0.5006, 0.0533], ["Si", 0.5001, 0.833, 0.0533], ["Si", 0.4993, 0.3327, 0.0522], ["Si", 0.6656, 0.666, 0.0529], ["Si", 0.8338, 0.0005, 0.0522], ["Si", 0.6679, 0.1672, 0.0518], ["Si", 0.8329, 0.4999, 0.0526], ["Si", 0.9995, 0.8332, 0.0532], ["Si", 0.9992, 0.3334, 0.0524], ["C", 0.1667, 0.5, 0.0659], ["C", 0.3333, 0.8333, 0.0659], ["C", 0.1667, 1.0, 0.0659], ["C", 0.3333, 0.3333, 0.0659], ["C", 0.5, 0.6667, 0.0659], ["C", 0.5, 0.1667, 0.0659], ["C", 0.6667, 0.5, 0.0659], ["C", 0.8333, 0.8333, 0.0659], ["C", 0.6667, 1.0, 0.0659], ["C", 0.8333, 0.3333, 0.0659], ["C", 0.0, 0.6667, 0.0659], ["C", 0.0, 0.1667, 0.0659], ["Si", 0.1667, 0.5, 0.1057], ["Si", 0.3333, 0.8333, 0.1057], ["Si", 0.1667, 1.0, 0.1057], ["Si", 0.3333, 0.3333, 0.1057], ["Si", 0.5, 0.6667, 0.1057], ["Si", 0.5, 0.1667, 0.1057], ["Si", 0.6667, 0.5, 0.1057], ["Si", 0.8333, 0.8333, 0.1057], ["Si", 0.6667, 1.0, 0.1057], ["Si", 0.8333, 0.3333, 0.1057], ["Si", 0.0, 0.6667, 0.1057], ["Si", 0.0, 0.1667, 0.1057], ["C", 0.1667, 0.6667, 0.1189], ["C", 0.3333, 0.0, 0.1189], ["C", 0.1667, 0.1667, 0.1189], ["C", 0.3333, 0.5, 0.1189], ["C", 0.5, 0.8333, 0.1189], ["C", 0.5, 0.3333, 0.1189], ["C", 0.6667, 0.6667, 0.1189], ["C", 0.8333, 0.0, 0.1189], ["C", 0.6667, 0.1667, 0.1189], ["C", 0.8333, 0.5, 0.1189], ["C", 0.0, 0.8333, 0.1189], ["C", 0.0, 0.3333, 0.1189], ["Si", 0.1667, 0.6667, 0.1586], ["Si", 0.3333, 0.0, 0.1586], ["Si", 0.1667, 0.1667, 0.1586], ["Si", 0.3333, 0.5, 0.1586], ["Si", 0.5, 0.8333, 0.1586], ["Si", 0.5, 0.3333, 0.1586], ["Si", 0.6667, 0.6667, 0.1586], ["Si", 0.8333, 0.0, 0.1586], ["Si", 0.6667, 0.1667, 0.1586], ["Si", 0.8333, 0.5, 0.1586], ["Si", 0.0, 0.8333, 0.1586], ["Si", 0.0, 0.3333, 0.1586], ["C", 1.0, 0.5, 0.1717], ["C", 0.1667, 0.8333, 0.1717], ["C", 0.0, 0.0, 0.1717], ["C", 0.1667, 0.3333, 0.1717], ["C", 0.3333, 0.6667, 0.1717], ["C", 0.3333, 0.1667, 0.1717], ["C", 0.5, 0.5, 0.1717], ["C", 0.6667, 0.8333, 0.1717], ["C", 0.5, 1.0, 0.1717], ["C", 0.6667, 0.3333, 0.1717], ["C", 0.8333, 0.6667, 0.1717], ["C", 0.8333, 0.1667, 0.1717], ["Si", 1.0, 0.5, 0.2114], ["Si", 0.1667, 0.8333, 0.2114], ["Si", 0.0, 0.0, 0.2114], ["Si", 0.1667, 0.3333, 0.2114], ["Si", 0.3333, 0.6667, 0.2114], ["Si", 0.3333, 0.1667, 0.2114], ["Si", 0.5, 0.5, 0.2114], ["Si", 0.6667, 0.8333, 0.2114], ["Si", 0.5, 1.0, 0.2114], ["Si", 0.6667, 0.3333, 0.2114], ["Si", 0.8333, 0.6667, 0.2114], ["Si", 0.8333, 0.1667, 0.2114], ["C", 0.1667, 0.6667, 0.2246], ["C", 0.3333, 0.0, 0.2246], ["C", 0.1667, 0.1667, 0.2246], ["C", 0.3333, 0.5, 0.2246], ["C", 0.5, 0.8333, 0.2246], ["C", 0.5, 0.3333, 0.2246], ["C", 0.6667, 0.6667, 0.2246], ["C", 0.8333, 0.0, 0.2246], ["C", 0.6667, 0.1667, 0.2246], ["C", 0.8333, 0.5, 0.2246], ["C", 0.0, 0.8333, 0.2246], ["C", 0.0, 0.3333, 0.2246], ["H", 0.1667, 0.6667, 0.2471], ["H", 0.3333, 0.0, 0.2471], ["H", 0.1667, 0.1667, 0.2471], ["H", 0.3333, 0.5, 0.2471], ["H", 0.5, 0.8333, 0.2471], ["H", 0.5, 0.3333, 0.2471], ["H", 0.6667, 0.6667, 0.2471], ["H", 0.8333, 0.0, 0.2471], ["H", 0.6667, 0.1667, 0.2471], ["H", 0.8333, 0.5, 0.2471], ["H", 0.0, 0.8333, 0.2471], ["H", 0.0, 0.3333, 0.2471], ["O", 0.8132, 0.3842, 0.8432], ["O", 0.6459, 0.4228, 0.8166], ["B", 0.1743, 0.697, 0.8885], ["B", 0.0674, 0.1262, 0.7908], ["O", 0.0541, 0.2586, 0.926], ["O", 0.172, 0.3991, 0.7108], ["O", 0.6535, 0.6898, 0.817], ["O", 0.4765, 0.5046, 0.9664], ["O", 0.8484, 0.6734, 0.609], ["B", 0.919, 0.2136, 0.7701], ["O", 0.0136, 0.2752, 0.7475], ["O", 0.3849, 0.6836, 0.8415], ["O", 0.3514, 0.3154, 0.6952], ["O", 0.5521, 0.3818, 0.6604], ["O", 0.9657, 0.0461, 0.8555], ["Nb", 0.9933, 0.5544, 0.8392], ["O", 0.0053, 0.5274, 0.9657], ["O", 0.8439, 0.1887, 0.6116], ["Nb", 0.8271, 0.9482, 0.8848], ["O", 0.4035, 0.6421, 0.6856], ["B", 0.3939, 0.0971, 0.9415], ["O", 0.5254, 0.5275, 0.608], ["B", 0.0737, 0.0403, 0.841], ["O", 0.3155, 0.3902, 0.9271], ["O", 0.0202, 0.5379, 0.7563], ["O", 0.4975, 0.0014, 0.6096], ["Nb", 0.9884, 0.6737, 0.6348], ["O", 0.5236, 0.1937, 0.93], ["O", 0.9931, 0.9283, 0.9042], ["O", 0.0089, 0.002, 0.6073], ["O", 0.0025, 0.7352, 0.8474], ["O", 0.7516, 0.7966, 0.924], ["O", 0.1121, 0.0875, 0.814], ["Nb", 0.316, 0.6529, 0.6497], ["O", 0.5648, 0.5492, 0.7148], ["Nb", 0.592, 0.8101, 0.8408], ["O", 0.1599, 0.6447, 0.7096], ["Nb", 0.037, 0.4584, 0.7236], ["B", 0.6545, 0.8193, 0.9388], ["O", 0.6069, 0.8113, 0.7535], ["B", 0.4467, 0.4406, 0.9405], ["O", 0.5386, 0.0897, 0.6552], ["Nb", 0.5041, 0.2306, 0.6387], ["O", 0.1813, 0.3239, 0.6084], ["O", 0.8048, 0.3004, 0.6514], ["O", 0.0741, 0.5718, 0.8758], ["B", 0.8524, 0.4082, 0.6713], ["O", 0.8716, 0.5396, 0.6623], ["B", 0.121, 0.8524, 0.8597], ["O", 0.1535, 0.9885, 0.8537], ["O", 0.8651, 0.175, 0.9629], ["O", 0.3294, 0.6824, 0.9673], ["B", 0.7037, 0.337, 0.8231], ["O", 0.8769, 0.3883, 0.6984], ["O", 0.6625, 0.834, 0.9669], ["B", 0.6683, 0.1594, 0.7843], ["B", 0.5059, 0.9751, 0.6377], ["B", 0.2728, 0.1715, 0.6884], ["O", 0.546, 0.8231, 0.9238], ["B", 0.5987, 0.6576, 0.6225], ["O", 0.1241, 0.183, 0.6502], ["Nb", 0.7281, 0.6029, 0.796], ["O", 0.3196, 0.963, 0.9298], ["O", 0.322, 0.6498, 0.6095], ["O", 0.0372, 0.3461, 0.6443], ["O", 0.3785, 0.4036, 0.7479], ["O", 0.9939, 0.6788, 0.9283], ["B", 0.5886, 0.3306, 0.941], ["B", 0.0394, 0.6557, 0.9535], ["B", 0.2203, 0.7649, 0.728], ["O", 0.3306, 0.1585, 0.6111], ["O", 0.1475, 0.5454, 0.8216], ["Nb", 0.4833, 0.8438, 0.77], ["O", 0.2508, 0.6964, 0.9115], ["O", 0.6707, 0.3605, 0.9648], ["O", 0.022, 0.8528, 0.6548], ["O", 0.4932, 0.9765, 0.9667], ["O", 0.5991, 0.649, 0.651], ["Nb", 0.0438, 0.7291, 0.7734], ["O", 0.8926, 0.7733, 0.779], ["O", 0.3075, 0.1117, 0.6658], ["O", 0.1616, 0.6778, 0.6536], ["O", 0.1278, 0.8101, 0.737], ["O", 0.004, 0.9813, 0.9648], ["O", 0.7225, 0.7702, 0.8682], ["O", 0.9492, 0.1454, 0.791], ["O", 0.6231, 0.5289, 0.7621], ["Nb", 0.4721, 0.5156, 0.6797], ["O", 0.1551, 0.8474, 0.6102], ["Nb", 0.1349, 0.0269, 0.6366], ["O", 0.5995, 0.9023, 0.809], ["B", 0.1573, 0.3258, 0.6378], ["O", 0.8229, 0.0672, 0.9173], ["O", 0.8279, 0.6836, 0.967], ["B", 0.8987, 0.2785, 0.6349], ["O", 0.4736, 0.8468, 0.6486], ["O", 0.5539, 0.0509, 0.7712], ["O", 0.6365, 0.3179, 0.6088], ["O", 0.1777, 0.3481, 0.968], ["O", 0.6745, 0.9711, 0.8654], ["B", 0.5227, 0.4969, 0.7419], ["B", 0.1821, 0.3337, 0.94], ["O", 0.1458, 0.1494, 0.7663], ["Nb", 0.945, 0.8287, 0.9375], ["O", 0.8012, 0.2286, 0.7703], ["B", 0.2963, 0.6337, 0.8178], ["O", 0.6593, 0.2095, 0.81], ["O", 0.9061, 0.5736, 0.8021], ["O", 0.1639, 0.1021, 0.7079], ["O", 0.6547, 0.7913, 0.6095], ["O", 0.9965, 0.5333, 0.6092], ["O", 0.353, 0.8129, 0.7384], ["O", 0.1889, 0.8189, 0.7959], ["O", 0.351, 0.6675, 0.7916], ["O", 0.1303, 0.7908, 0.9673], ["B", 0.9137, 0.1673, 0.9359], ["O", 0.3404, 0.146, 0.9638], ["Nb", 0.3822, 0.8239, 0.9388], ["Nb", 0.1968, 0.263, 0.7329], ["O", 0.5547, 0.4253, 0.9283], ["O", 0.2918, 0.4486, 0.6507], ["O", 0.2084, 0.8293, 0.8775]]}, "definitions": "The barrier for holes is the channel's valence edge less the insulator's, and that for electrons is the insulator's conduction edge less the channel's. By our own rule, the glass's valence edge passes over one filled level for every 20 anions, which in oxides usually puts it 0.2 to 0.7 eV under the highest, and with nitrogen can put it further. Its conduction edge passes over up to as many empty levels that are spread over fewer than ten atoms.", "run_times": ["r²SCAN and HSE06 on the channel's crystal (8 atoms): 8 s on 16 vCPUs (Intel Xeon).", "melt, quench and vibrations of the glass with PET-MAD, 6 runs (116 atoms): 2,376 to 4,167 s each on 4 vCPUs (AMD EPYC).", "r²SCAN relaxation of the glass in the DFT code, 6 runs (116 atoms): 283 to 1,138 s each on 16 vCPUs (AMD EPYC, Intel Xeon).", "levels of the glass in the DFT code, once with HSE06 and twice with dielectric-dependent PBE0, 6 runs (116 atoms): 295 to 1,042 s each on 16 vCPUs (AMD EPYC, Intel Xeon).", "melt and quench of the insulator on the channel with PET-MAD, 10 runs (290 atoms): 1,034 to 2,126 s each on 16 vCPUs (AMD EPYC, Intel Xeon).", "r²SCAN relaxation of the stack in the DFT code, 10 runs (386 atoms): 298 to 836 s each on 16 vCPUs (AMD EPYC, Intel Xeon)."]}